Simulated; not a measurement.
{"formula": "MgIr5Ga4", "space_group": "P4/mmm", "property": "Bader charges", "method": {"name": "r²SCAN, with Bader's analysis of the density", "program": "our DFT code", "known_error": "In our tests on over 100 crystals, our DFT code's and VASP's mean charges of an element differed by 0.01 e in the median, and by about 0.3 e at most, in perchlorates, where our DFT code's match a calculation with all the electrons."}, "notes": ["Sites are numbered by element in the order of the structure's list, and are given only where an element's atoms differ by 0.05 e or more.", "A Bader charge is not an oxidation state: in a salt it's usually smaller, and in an alloy it also counts how the atoms share the space.", "Our own script averages the atoms' charges, and gives any maximum of the density on a bond between two like atoms of a non-metal or metalloid to those atoms.", "Electrons between the atoms, as in an electride, count as an atom's unless the density has a maximum there.", "The values leave out spin–orbit coupling."], "values": {"mean_charges_e": {"Mg": 1.63, "Ir": -1.04, "Ga": 0.89}, "charges_of_unlike_sites_e": {"Ir1": -0.87, "Ir2": -1.29, "Ir3": -0.87}, "mean_basin_volumes_Å3": {"Mg": 4.8, "Ir": 19.2, "Ga": 9.7}}, "structure": {"cell": {"a": 3.035, "c": 15.172}, "sites": [["Mg", "1a", 0, 0, 0], ["Ir", "1d", 0.5, 0.5, 0.5], ["Ir", "2h", 0.5, 0.5, 0.1076], ["Ir", "2h", 0.5, 0.5, 0.3028], ["Ga", "2g", 0, 0, 0.1979], ["Ga", "2g", 0, 0, 0.3995]], "relaxed_in": "r²SCAN", "starting_structure": "a calculated one from the Alexandria database"}, "ground_state": {"method": "r²SCAN", "program": "our DFT code", "energy_above_hull_meV_per_atom": 32, "magnetic_order": "none"}, "run_times": {"this_property": ["Our DFT code, r²SCAN single point with Bader charges (10 atoms, 676 k-points): 14 s on 4 vCPUs (AMD EPYC)."]}}